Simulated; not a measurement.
{"formula": "Na2NbI6", "space_group": "R-3", "property": "magnetic ground state among collinear orders", "method": {"name": "r²SCAN+rVV10", "program": "dft", "known_error": "On insulators without a U in our tests, it told rightly whether a magnet has a net moment or is an antiferromagnet in 124 of 135, missed measured ordered moments by 0.4 μB on average, and gave an order to 9 of 22 that really have none. Its competing phases and elements may have used any of our builds. Put on one zero, their energies agreed within 0.13 meV per atom in nine of ten, but about one magnetic run in fifty ended in another state."}, "notes": ["The moments are spins alone, and a site's is that within a sphere whose radius is about 0.4 of its atom's shortest bond. That holds only a third to three quarters of a 4d or 5d ion's spin.", "The values with spin–orbit coupling rest on a further run, with no atom moved and the spins started along c. All the others leave it out.", "Without a U, the gap in r²SCAN+rVV10 of a compound with moments on an open d shell can be several times too narrow."], "caution": "Some of these results are doubtful; see the notes after them.", "structure": {"cell": {"a": 7.563, "c": 19.899}, "sites": [["Na", "6c", 0, 0, 0.3251], ["Nb", "3a", 0, 0, 0], ["I", "18f", 0.0167, 0.3085, 0.0842]], "relaxed_in": "r²SCAN+rVV10", "starting_structure": "a calculated one, made by putting other elements into a structure from the Materials Project or the Crystallography Open Database and relaxing it with the learned potential PET-OMat"}, "values": {"magnetic_order": "ferromagnetic", "kind_of_order_is_decided_in_this_method": false, "net_moment_μB_per_formula_unit": 1.0, "magnetisation_T": 0.035, "site_moments_μB": {"Nb": 0.8}, "with_spin_orbit": {"sizes_of_spin_moments_μB": {"Nb": 0.8}, "net_spin_moment_μB_per_formula_unit": 1.0}, "without_it_on_the_same_k_points": {"sizes_of_spin_moments_μB": {"Nb": 0.8}, "net_spin_moment_μB_per_formula_unit": 1.0}, "list_of_orders_from_another_structure_or_filling": [{"order": "parallel spins", "energy_meV_per_magnetic_atom": 0}, {"order": "spins opposed in all of the Nb–Nb pairs at 7.56 Å and all at 7.91 Å", "energy_meV_per_magnetic_atom": 1.3}, {"order": "spins opposed in none of the Nb–Nb pairs at 7.56 Å and all at 7.91 Å", "energy_meV_per_magnetic_atom": 3.0}, {"order": "spins opposed in half of the Nb–Nb pairs at 7.56 Å and none at 7.91 Å", "energy_meV_per_magnetic_atom": 5.8}]}, "ground_state": {"method": "r²SCAN+rVV10", "program": "dft", "energy_above_hull_meV_per_atom": 35}, "notes_on_the_results": {"notes": ["By their coarse meshes of k-points, the list's energies can be several meV off.", "The runs in the list of orders had another structure, spin state or filling of the orbitals than the ground state, so their energies don't measure the coupling of its spins.", "The magnetic order is undecided, since the lowest states are too close to rank with confidence. One of them has opposed spins and no net moment, and the values are for another.", "This is the lowest state found from 16 collinear starts. The list's distances and energies, per Nb, are from rougher runs with fewer k-points, on one structure close to the final one. With the two compared states relaxed and with the full k-points, the best other state (spins opposed in half of the pairs at 7.56 Å and all at 7.91 Å) lies 0.3 meV per Nb higher.", "Parallel spins gain 69 meV per Nb on leaving the crystal's symmetry, under which the electrons share a degenerate level's orbitals equally. That comes from filling some of those orbitals rather than others, together with the distortion, and mostly from the filling if the atoms hardly move.", "A distortion to a lower symmetry strains the crystal by up to 0.5% and shifts atoms by up to 0.02 Å, which is averaged out in the structure that is given."]}}